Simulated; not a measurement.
{"property": "adsorption energy", "adsorbate": "HCOOH", "adsorbate_name": "formic acid", "adsorbate_formula": "CH2O2", "surface": "bare wurtzite ZnO(10-10)", "series": ["Adsorption of HCOOH on the bare nonpolar faces of hexagonal semiconductors, changing the compound", "Adsorption of HCOOH on bare oxides, changing the oxide", "Adsorption of HCOOH on wurtzite ZnO(10-10), changing how the surface is ended"], "definition": "The energy of the slab with one adsorbate, less those of the relaxed clean slab and the free adsorbate, so that a negative one means binding. It has no zero-point, thermal or spin–orbit term.", "method": "Plane-wave PAW DFT, with a dipole correction and Gaussian smearing of 0.01 eV, extrapolated to none. r²SCAN+rVV10 relaxed the slabs at a cutoff of 570 eV with the Γ point. rev-vdW-DF2, RPBE-D3, HSE06-D3 and ωB97M-V are self-consistent single points on those structures, at 510 eV (570 for ωB97M-V). D3 is the dftd3 library's, with zero damping for RPBE and Becke–Johnson damping for HSE06. The free adsorbate is in a box, at Γ. The DFT code's cutoffs are the middle of a smooth edge, and its single points have its search for lower electronic states. The slab's runs have no spin, and that with the adsorbate was tested for a magnetic state.", "slab": "The slab was cut from the bulk crystal, with 4 bilayers, of which the lowest 2 are held. Its back is bare and relaxed. Its cell has 64 Zn and 64 O, and one adsorbate on one side, which is 0.75 per nm².", "search": "The learned potential PET-MAD with D3 proposed poses from 80 starts and 48 further moves, and a second search proposed other sites for a product. DFT took a few steps in 13 trials, and went on to relax 4. The search was for the whole molecule, and didn't look for its reactions, whose products may lie much lower. Starts were put in contact, so a barrier may lie between the gas and a structure here.", "known_errors": "Against 25 measured energies of small molecules on bare MgO, TiO₂ and ZnO, r²SCAN+rVV10 passed our check. It missed them by 0.12 eV on average (20% of their mean), always binding too strongly, and changes between like cases by 0.08 eV (23%). The other methods' errors in the energies were 9% in rev-vdW-DF2, 17% in RPBE-D3, 24% in HSE06-D3 and 19% in ωB97M-V. In 76 adsorptions of molecules on silicon and, less often, its oxide and nitride, mostly weak ones, the mean differences from our values corrected to CCSD(T) were 8% (0.05 eV) for r²SCAN+rVV10, 10% for rev-vdW-DF2, 12% for ωB97M-V, 15% for RPBE-D3 and 17% for HSE06-D3. In 70 random cases, two searches that were at least as thorough as this one differed by over 0.05 eV in five (by up to 1.2 eV, or about 50%), and in a sixth only one of them found a minimum with the molecule whole. So a lower structure is missed in a few per cent or more. In 25 cases, 1.3 to 2 times the area moved the energy by 0.02 eV on average (1%), and 0.19 at most. In 27 cases on nine crystalline faces, a slab half as thick again moved it by 0.01 eV on average (1%) and 0.08 at most, but on rutile TiO₂(110) the thickness moved it by up to 0.3 eV (12%).", "adsorption_energy_eV": {"r²SCAN+rVV10": -1.12, "rev-vdW-DF2": -0.86, "RPBE-D3": -0.79, "HSE06-D3": -1.04, "ωB97M-V": -1.14}, "agreement": "The 5 functionals agree on the sign. They span 0.35 eV, or 31% of r²SCAN+rVV10's value.", "lower_product_from_another_start": {"about": "So in r²SCAN+rVV10 the whole adsorbate is at best metastable. The barrier to this wasn't calculated and may be high, and other products may lie lower.", "binding": "It is split into CHO2 (bonded to the surface's Zn) and H (bonded to the surface's O). Within the adsorbate 1 O–H bond opened.", "energy_from_the_same_zero_eV": {"r²SCAN+rVV10": -2.4, "rev-vdW-DF2": -2.1, "RPBE-D3": -2.1, "HSE06-D3": -2.33, "ωB97M-V": -2.42}}, "log10_of_the_desorption_rate_per_s": {"about": "Only an estimate, which takes the binding energy for the barrier. Its prefactor of 1e16 per second is assumed, and could be off by two or three powers of ten. Each 0.1 eV of error in the energy is about another, and r²SCAN+rVV10 mostly binds too strongly, so the true rate is probably higher, and may lie outside the range. A reaction may come first.", "150 °C": {"r²SCAN+rVV10": 3, "range_over_the_functionals": [2, 7]}, "300 °C": {"r²SCAN+rVV10": 6, "range_over_the_functionals": [6, 9]}}, "in_r²SCAN+rVV10": {"geometry": {"about": "A bond here is a distance within 0.4 Å of the sum of two covalent radii, or 0.3 Å with H.", "binding": "Its C is bonded to 1 O of the surface; 1 of its O is bonded to 1 Zn of the surface. It donates 1 hydrogen bond.", "bonds_to_the_surface": {"adsorbate C (which had bonds to 1 H and 2 O) to surface O (which had bonds to 3 Zn)": {"ang": [1.47], "bond_index_ICOBI": [0.83]}, "adsorbate O (which had bonds to 1 C) to surface Zn (which had bonds to 3 O)": {"ang": [1.97], "bond_index_ICOBI": [0.25]}}, "hydrogen_bonds_ang": [{"adsorbate O–H···O": 2.18}], "height_of_its_lowest_C_over_the_outermost_O_ang": 1.2, "its_most_changed_bonds_free_and_adsorbed_ang": {"C–O": [[1.343, 1.463], [1.197, 1.306]], "O–H": [[0.97, 0.98]], "C–H": [[1.098, 1.103]]}, "angles_free_and_adsorbed_deg": {"at its bonded C": [[109.5, 125.1, 125.4], [104.1, 115.0, 116.6]]}, "largest_move_in_the_slab_but_for_H_ang": {"Zn": 0.54}, "shortest_distance_to_its_periodic_images_ang": 8.11}, "parts_of_the_energy_eV": {"straining_the_slab": 1.12, "straining_the_adsorbate": 1.63, "joining_the_two_in_those_shapes": -3.87}, "rVV10's_term_within_the_whole_eV": -0.25, "bader_charges_e": {"net_on_the_adsorbate's_atoms": -0.17, "at_its_closest_bonds_before_and_after": {"adsorbate C (which had bonds to 1 H and 2 O)": [1.7, 1.58], "surface O (which had bonds to 3 Zn)": [-1.25, -1.19], "adsorbate O (which had bonds to 1 C)": [-1.21, -1.27], "surface Zn (which had bonds to 3 O)": [1.25, 1.33]}}, "dipole_of_the_free_adsorbate_debye": 1.55, "shift_of_the_vacuum_level_on_adsorption_eV": 0.13, "vibrations": {"about": "Harmonic and unscaled. The slab is fixed but for atoms bonded to the adsorbate (unless 6.5 or more times as heavy as their partner), so some modes are partly the slab's. The zero-point change is with all of it fixed. The adsorbed list has only modes with over 12% of their kinetic energy on the adsorbate. Modes against the surface are rough, and those under 100 cm⁻¹ aren't listed.", "free_per_cm": [3706, 3030, 1809, 1400, 1300, 1117, 1044, 693, 631], "adsorbed_per_cm": [3517, 2945, 1432, 1334, 1310, 1210, 903, 829, 708, 663, 635, 548, 380, 311, 294, 211, 198, 156, 146, 139, 105], "change_of_zero_point_energy_on_adsorption_eV": 0.07}, "structure": {"about": "In Å, from the slab's nearest atom, with z along the outward normal.", "cell_ang": [[12.903, 0.0, 0.0], [0.0, 10.392, 0.0], [0.0, 0.0, 26.0]], "adsorbate": ["O 0.82 -0.75 1.97", "C 0.03 0.36 1.43", "O 0.54 1.54 1.62", "H 1.76 -0.48 1.84", "H -0.98 0.18 1.82"], "nearest_atoms_of_the_slab": ["O 0.00 0.00 0.00", "Zn 0.17 3.00 0.36", "O 3.25 -0.19 0.29", "Zn 0.19 -1.96 0.13", "O -3.13 -0.16 0.24", "Zn -1.73 0.58 -0.79", "Zn 1.81 0.58 -0.72", "O 1.77 2.50 -0.79", "Zn 3.35 -2.00 -0.11", "O -1.51 2.50 -0.69", "O 1.70 -2.77 -0.69", "Zn -3.07 -1.99 -0.08", "O 0.13 4.89 0.26", "Zn 3.33 3.32 -0.09", "O -1.40 -2.74 -0.62"]}}, "orbital_levels_from_the_vacuum_eV": {"about": "A thin slab's edges differ from a thick crystal's, and may be those of either face. An empty level within 1.2 eV of the vacuum is left out.", "r²SCAN+rVV10": {"clean_slab_over_the_whole_zone": {"highest_filled": -5.9, "lowest_empty": -4.64}, "free_adsorbate": {"highest_filled": -7.23}, "with_the_adsorbate_on_the_mesh": {"highest_filled": -6.05, "lowest_empty": -4.74, "shares_of_those_on_the_adsorbate": [0.0, 0.01]}}, "HSE06": {"clean_slab_over_the_whole_zone": {"highest_filled": -6.7, "lowest_empty": -4.16}, "free_adsorbate": {"highest_filled": -8.21}, "with_the_adsorbate_on_the_mesh": {"highest_filled": -6.89, "lowest_empty": -4.3, "shares_of_those_on_the_adsorbate": [0.0, 0.01]}}}, "runs_below": "They are those on the slab with its adsorbate, and any that ran out of memory. The references' had like inputs, and are left out with their warnings. The first steps were stopped after six on purpose, which the DFT code can call a failure.", "run_times": ["search for poses with the learned potential PET-MAD-S 1.6.0 and D3 (133 atoms): 974 s on 16 vCPUs (Intel Xeon).", "r²SCAN+rVV10 first steps from several poses in the DFT code, 4 runs (133 atoms): 247 to 520 s each on 8 vCPUs (AMD EPYC, Intel Xeon).", "r²SCAN+rVV10 relaxation, 3 runs (133 atoms): 94 to 395 s each on 8 vCPUs (AMD EPYC, Intel Xeon).", "relaxations with a learned potential, and not DFT (133 atoms): 38 s on one shared H100.", "r²SCAN+rVV10 forces at displaced structures, for vibrations, in the DFT code (133 atoms): 2,078 s on 8 vCPUs (Intel Xeon).", "r²SCAN+rVV10 single point, 2 runs (133 atoms): 116 to 437 s each on 8 vCPUs (AMD EPYC, Intel Xeon).", "rev-vdW-DF2 and RPBE single points, 2 runs (133 atoms): 34 to 53 s each on 8 vCPUs (AMD EPYC).", "HSE06 single point, 2 runs (133 atoms): 568 to 815 s each on 8 vCPUs (AMD EPYC, Intel Xeon).", "ωB97M-V single point, 2 runs (133 atoms): 1,345 to 2,245 s each on 8 vCPUs (AMD EPYC, Intel Xeon)."]}